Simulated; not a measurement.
{"formula": "Sc2Zr", "space_group": "Cmcm", "property": "orbital make-up of the electronic states", "method": {"name": "r²SCAN, with Löwdin's projections of the states", "program": "our DFT code", "known_error": "In our tests on 61 crystals, our DFT code and VASP agreed within 0.05 eV on a centre and 1 point on a share nine times in ten, but another choice of orbitals often changes a share by 10 to 60% of itself, and typically moves a centre by 0.1 eV, or by 0.3 for an early metal's d and 0.7 for a metal's p."}, "notes": ["Our DFT code projects the states on free atoms' orbitals, made orthogonal by Löwdin's method, and our own script averages over energy, so counts and shares are approximate.", "A shell's centre is the mean energy of the middle 80% of its filled states, over all its element's atoms, and its marks are the means around their 10% and 90% points. Its count includes its share of the bonds, so a formally empty shell has one too.", "Energies are from the Fermi level, and states are counted down to −17 eV. A shell may have gaps between its marks, so its centre is a mean and needn't be a level. Weight in a distant band can pull a mark far out, and the centre too.", "Densities of states are of both spins, and are converged to about 5%, except beside narrow peaks and in dips. Those at the Fermi level are averaged over about 0.1 eV, so beside a steep edge they take in its tail.", "The rest of the states lies in shells that aren't named, such as most elements' outer s, or in no orbital, as between the atoms. Most metals' empty p shells aren't projected on, so their neighbours' counts and shares take in part of that weight.", "The d shell of Sc is wide enough to take in part of the neighbours' states, so its weight in the filled states and at the Fermi level can be too high."], "caution": "The crystal's structure or ground state is in some doubt; see the notes after the results.", "values": {"filled_shells": {"Sc 3d": {"electrons_per_atom": 1.8, "centre_eV": -0.92, "lower_mark_eV": -2.1, "upper_mark_eV": -0.2}, "Zr 4d": {"electrons_per_atom": 3.3, "centre_eV": -1.03, "lower_mark_eV": -2.1, "upper_mark_eV": -0.2}}, "states_at_the_fermi_level_per_eV_per_atom": 1.24, "mean_states_per_eV_per_atom_in_ranges_from_the_fermi_level": {"−1.5 to 0 eV": 1.33, "−0.3 to 0 eV": 1.51, "0 to 0.3 eV": 1.16, "0 to 1.5 eV": 1.38}, "shares_at_the_fermi_level_percent": {"Sc 3d": 53, "Zr 4d": 33, "the rest": 14}, "states_at_the_fermi_level_per_eV_per_atom_of_its_element": {"Sc 3d": 0.99, "Zr 4d": 1.22}}, "structure": {"cell": {"a": 9.962, "b": 5.697, "c": 5.111}, "sites": [["Sc", "8g", 0.1636, 0.1695, 0.25], ["Zr", "4c", 0, 0.6609, 0.25]], "relaxed_in": "r²SCAN", "starting_structure": "a calculated one from the Alexandria database"}, "ground_state": {"method": "r²SCAN", "program": "our DFT code", "energy_above_hull_meV_per_atom": 23, "magnetic_order": "ferromagnetic", "kind_of_order_is_decided_in_this_method": false}, "notes_on_the_results": {"notes": ["Within 1.5 eV of the Fermi level the density of states, per eV and atom and averaged over about 0.1 eV, is highest (2.17) at +1.30 eV. Within 1.5 eV of the Fermi level it is lowest (0.70) at +0.60 eV.", "The remaining notes are on the crystal's structure and ground state.", "Another structure of this formula, one from the Materials Project in space group C2/m, lies 18 meV per atom below the crystal.", "The magnetic order is undecided, since the lowest states are too close to rank with confidence. DFT often gives a metal weak moments that the real one lacks, so this one's may not be real."]}, "run_times": {"this_property": ["Our DFT code, r²SCAN single point with density of states (6 atoms, 7×7×7 k-mesh, 13×13×13 k-mesh for the density of states, spin-polarised): 26 s on 16 vCPUs (AMD EPYC)."]}}